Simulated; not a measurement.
{"series": "C adatoms on metals' bcc (100) faces", "what_changes": "the substrate's metal", "about": "These values are gathered from the members' own records, and the series may have further members that aren't given here. A pair of members is compared in the methods that have both. The methods disagree on it if two put it in opposite orders, each by more than any stated margin, and it's otherwise too close to tell if one is within that margin. Signs are counted likewise. A percentage is null where the mean size is within the margin. Agreement between methods doesn't show that they're right.", "quantities": [{"quantity": "barrier for hopping, in the easiest direction, in eV", "methods_and_checks": ["Plane-wave PAW in the DFT code. Sites and paths were searched on a learned potential that was corrected to each member's first method, and were converged in every semilocal one, while any hybrid's values are single points. A barrier for hopping is the highest saddle on the lowest route that was found from the adatom's lowest site to a copy of it, less that site's energy. On flat faces, mostly of metals, r²SCAN+rVV10's barriers have a median error of 26% against 87 measurements, which misses our mark of 20%."], "members": [{"member": "Fe(100)", "RPBE": 1.222, "r²SCAN+rVV10": 1.329}, {"member": "Nb(100)", "r²SCAN+rVV10": 1.896, "PBEsol": 1.941, "RPBE": 1.827}, {"member": "Mo(100)", "note": "Its own record lists a doubt.", "PBEsol": 1.851, "r²SCAN+rVV10": 1.771, "RPBE": 1.72}, {"member": "Ta(100)", "r²SCAN+rVV10": 1.981, "PBEsol": 2.007, "RPBE": 1.81}, {"member": "W(100)", "note": "Its own record lists a doubt.", "r²SCAN+rVV10": 1.861, "PBEsol": 1.85, "RPBE": 1.69}], "agreement": {"margin": 0.02, "r²SCAN+rVV10 against RPBE": {"on_each_member's_sign": {"agree": 5, "disagree": 0}, "on_each_pair's_order": {"agree": 8, "disagree": 1, "too_close_to_tell": 1}, "mean_difference": 0.114, "mean_absolute_difference_as_percent_of_the_mean_size": 6.9, "mean_absolute_difference_in_changes_between_members_as_percent_of_their_mean_size": 25.7}, "PBEsol against RPBE": {"on_each_member's_sign": {"agree": 4, "disagree": 0}, "on_each_pair's_order": {"agree": 4, "disagree": 0, "too_close_to_tell": 2}, "mean_difference": 0.151, "mean_absolute_difference_as_percent_of_the_mean_size": 8.5, "mean_absolute_difference_in_changes_between_members_as_percent_of_their_mean_size": 55.5}}}, {"quantity": "adsorption energy, in eV", "methods_and_checks": ["Plane-wave PAW in the DFT code. Sites and paths were searched on a learned potential that was corrected to each member's first method, and were converged in every semilocal one, while any hybrid's values are single points. An adsorption energy is from the clean slab and the free atom, and is negative where the atom binds. Against 26 measured adsorption energies of metal atoms, nearly all on metals, r²SCAN+rVV10's median error is 26% (0.53 eV; always guessing the measured median gives 15%), and it binds too strongly in 21. That misses our mark of 10%."], "members": [{"member": "Fe(100)", "RPBE": -7.806, "r²SCAN+rVV10": -7.802}, {"member": "Nb(100)", "r²SCAN+rVV10": -9.526, "PBEsol": -10.066, "RPBE": -9.005}, {"member": "Mo(100)", "note": "Its own record lists a doubt.", "PBEsol": -9.784, "r²SCAN+rVV10": -9.028, "RPBE": -8.642}, {"member": "Ta(100)", "r²SCAN+rVV10": -9.578, "PBEsol": -10.042, "RPBE": -8.983}, {"member": "W(100)", "note": "Its own record lists a doubt.", "r²SCAN+rVV10": -9.206, "PBEsol": -9.766, "RPBE": -8.628}], "agreement": {"margin": 0.02, "all methods": {"on_each_member's_sign": {"agree": 5, "disagree": 0}, "on_each_pair's_order": {"agree": 8, "disagree": 1, "too_close_to_tell": 1}}, "r²SCAN+rVV10 against RPBE": {"on_each_member's_sign": {"agree": 5, "disagree": 0}, "on_each_pair's_order": {"agree": 8, "disagree": 1, "too_close_to_tell": 1}, "mean_difference": -0.415, "mean_absolute_difference_as_percent_of_the_mean_size": 4.8, "mean_absolute_difference_in_changes_between_members_as_percent_of_their_mean_size": 50.5}, "PBEsol against RPBE": {"on_each_member's_sign": {"agree": 4, "disagree": 0}, "on_each_pair's_order": {"agree": 5, "disagree": 0, "too_close_to_tell": 1}, "mean_difference": -1.1, "mean_absolute_difference_as_percent_of_the_mean_size": 12.5, "mean_absolute_difference_in_changes_between_members_as_percent_of_their_mean_size": 22.1}}}, {"quantity": "barrier for hopping, in any other direction, in eV", "methods_and_checks": ["Plane-wave PAW in the DFT code. Sites and paths were searched on a learned potential that was corrected to each member's first method, and were converged in every semilocal one, while any hybrid's values are single points. A barrier for hopping is the highest saddle on the lowest route that was found from the adatom's lowest site to a copy of it, less that site's energy. On flat faces, mostly of metals, r²SCAN+rVV10's barriers have a median error of 26% against 87 measurements, which misses our mark of 20%."], "members": [{"member": "Mo(100)", "note": "Its own record lists a doubt.", "PBEsol": 1.874, "r²SCAN+rVV10": 1.788, "RPBE": 1.735}, {"member": "W(100)", "note": "Its own record lists a doubt.", "r²SCAN+rVV10": 1.947, "PBEsol": 2.115, "RPBE": 1.701}], "agreement": {"margin": 0.02, "all methods": {"on_each_member's_sign": {"agree": 2, "disagree": 0}, "on_each_pair's_order": {"agree": 0, "disagree": 1}}, "r²SCAN+rVV10 against PBEsol": {"on_each_member's_sign": {"agree": 2, "disagree": 0}, "on_each_pair's_order": {"agree": 1, "disagree": 0}, "mean_difference": -0.127, "mean_absolute_difference_as_percent_of_the_mean_size": 6.4, "mean_absolute_difference_in_changes_between_members_as_percent_of_their_mean_size": 34.0}, "RPBE against PBEsol": {"on_each_member's_sign": {"agree": 2, "disagree": 0}, "on_each_pair's_order": {"agree": 0, "disagree": 1}, "mean_difference": -0.277, "mean_absolute_difference_as_percent_of_the_mean_size": 13.9, "mean_absolute_difference_in_changes_between_members_as_percent_of_their_mean_size": 114.1}}}]}